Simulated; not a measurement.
{"defect": "C in place of O", "place": "1.2 Å from the electrode's outer plane at interface 1", "stack": "amorphous SiO₂ between W(110) electrodes with 1.8 more O per nm²", "series": ["C in place of O, in a stack of amorphous SiO₂ between W(110) electrodes with 1.8 more O per nm², by its depth", "Impurities in place of O at interface 1, in a stack of amorphous SiO₂ between W(110) electrodes with 1.8 more O per nm², by the element", "C in place of O at the interface, for amorphous SiO₂ between electrodes, by the electrode"], "model": "The clean cell has 210 atoms and an area of 114 Å², with sides of 10.4 and 11.0 Å. It repeats the electrode and the oxide with no vacuum, so it's a shorted capacitor with two interfaces, whose outer planes of metal are 19.6 Å apart. The electrode is 5 atomic planes of bcc W(110). It has r²SCAN's lattice. The oxide has 2 O atoms beyond its formula for each interface. The learned potential PET-MAD melted the oxide and cooled it over 19 ps to its bulk's density, with springs that kept the electrode whole, the silica fully bonded and the layers from mixing. r²SCAN took the lowest of 2 such stacks, tried 28 local disturbances on it (none of the last round lowered it by over 0.06 eV), and relaxed its atoms and period. It is one model, and a real interface has many structures. A barrier comes from a straight line through the oxide's inner potentials, extended towards the metal, though in a glass they can bend. ", "method": "Plane-wave PAW DFT, with waves that fade out about a cutoff of 510 eV and end at 561, a shifted 2×2×1 k-mesh and 0.2 eV of Gaussian smearing, extrapolated to none. The meta-GGA r²SCAN relaxed all the atoms. The screened hybrid HSE06, the meta-GGA LAK and the GGA PBEsol are single points on its structures. Each functional's last run had a search for lower electronic states, and a free spin unless a note says otherwise. A hybrid gives the oxide the widest gap of these, and is the least suited to the metal. The learned potential PET-MAD relaxed 15 starts at this site. r²SCAN relaxed 3 of the resulting forms. Before r²SCAN's lowest form was chosen, another learned potential relaxed 64 distortions of the best so far, and r²SCAN relaxed 1 of the new forms that it gave. The lattice is the clean stack's. Every formation energy includes r²SCAN's step to a 4×4×1 mesh, which is +0.00 eV. The oxide's band edges are its bulk's in the same functional, lined up by the potential at its inner atoms. A glass's lie in the tails of its bands. The cell is neutral, so any charge on the defect comes from the electrodes, whose Fermi level sets it. Every value is for this cell's 8.8 × 10¹³ defects per cm², with no correction to a lone defect. Inside the oxide that density favours smaller charges, lowers a positive defect's levels and raises a negative one's. No value has vibrations or temperature.", "known_errors": "Against 10 measured barriers for electrons, in stacks with stoichiometric interfaces, HSE06 was 1.34 eV off on average (42% of their size), mostly too low. That failed our check, as it did no better between like cases than predicting no change. Against 8 measured barriers for electrons, in stacks with oxidised interfaces, HSE06 was 0.80 eV off on average (25% of their size), mostly too low. That failed our check, as it did no better between like cases than predicting no change. A defect's shift of the barrier had the measured sign in 9 of 9 cases in HSE06, as a median over sites, though 7 of those medians were under 0.1 eV. No formation energy or size of a shift was checked. Where this model's barriers differ from a real gate's, a defect inside the oxide can take another charge there, and its energy differs by about its charge times that. In r²SCAN, doubling the cell's area (at one k-point) lowered the formation energies of charged defects inside the oxide by 0.07 to 0.21 eV in HfO₂ (four cases, averaging 3.5% of their mean size) and by 0.4 to 0.5 eV in SiO₂ (three, 23%). It moved two in amorphous Al₂O₃ by −0.1 and +0.7 eV, the second of which had rebuilt the small cell's glass, and two at an interface by up to 0.06 eV. A harder search, from other random starts, agreed within 0.02 eV in 22 of 23 sampled cases, and lowered one O vacancy in a glass by 1.4 eV (23%). Both used only PET-MAD. Further starts from another learned potential lowered 5 of 50 cases by over 0.1 eV, by a median of 0.4 eV (19%) and up to 4.8, and the method says whether this case had those. No search annealed, so a lower form can still be missed, above all in a glass.", "notes": ["In LAK the program warned that some Bader basins are unstable, as they can be in a metal, so those atoms' charges are less sure."], "conventions": "A formation energy exchanges atoms with graphite and O₂ molecules. A solid element has its r²SCAN structure and no spin. Edges and peaks count from the Fermi level, and the near atoms' places from the defect, with z rising through the oxide from interface 1 to 2. The barrier runs from the Fermi level to the oxide's conduction edge. The bands' shift fades towards a far electrode because the two are shorted. The barrier's shift follows that of the bands back to the nearer interface, and a positive one raises the electrode's effective work function. A peak is one in the density of Kohn–Sham states on the oxide's atoms near the defect, between −5 and +2.8 eV, and isn't a charge transition level. An orbital of both spins that lay wholly on those atoms would count as two states.", "the_site_in_the_clean_stack_in_r²SCAN": [{"atom": "O120", "bonds_angstrom": ["Si 1.64", "W 2.18", "W 2.18"], "bader_charge": -1.47}], "formation_energy_eV": {"HSE06": 3.55, "LAK": 3.79, "r²SCAN": 3.71, "PBEsol": 3.56}, "electron_barrier_of_the_clean_interface_eV": {"HSE06": 2.82, "LAK": 2.27, "r²SCAN": 2.51, "PBEsol": 2.14}, "shift_of_that_barrier_eV": {"HSE06": 0.07, "LAK": 0.07, "r²SCAN": 0.06, "PBEsol": 0.07}, "agreement_of_the_functionals": {"formation_energy": "the same sign in all, with a spread of 0.24 eV, or 7% of its mean size", "shift_of_the_barrier": "the same sign in all, with a spread of 0.01 eV, or 15% of its mean size"}, "relaxed_structure": {"r²SCAN": {"bonds_angstrom": {"C211": {"Si142": 1.85, "W74": 2.09, "W69": 2.12, "W73": 2.2}}, "largest_move_of_a_host_atom_angstrom": {"within 5 Å": 0.65, "beyond": 0.59}, "near_atoms_angstrom": {"C211": [0.0, 0.0, 0.0], "Si142": [0.01, -1.37, 1.24], "W74": [-1.48, -0.67, -1.32], "W69": [0.93, 1.42, -1.27], "W73": [1.25, -1.34, -1.21], "O189": [1.08, -2.46, 0.57], "W70": [-1.66, 2.11, -0.9], "O139": [0.39, -0.91, 2.75], "O83": [-1.4, -2.12, 1.51], "O138": [-1.89, 2.23, 1.03], "O109": [3.02, -0.72, 0.17], "W57": [-0.22, 0.41, -3.44], "O104": [2.55, 0.52, 2.53], "W78": [-1.27, -3.36, -1.32], "Si163": [1.53, -0.15, 3.58], "Si183": [3.67, 0.2, 1.42], "W68": [3.64, 0.77, -1.33]}}}, "other_minima_without_the_electronic_search": {"r²SCAN": [{"eV_higher": 0.65, "bonded_to": "three W and one Si"}, {"eV_higher": 0.95, "bonded_to": "five W"}]}, "electrons": {"HSE06": {"oxide_edges_nearest_the_defect_in_the_clean_stack_eV": {"valence": -4.65, "conduction": 2.82}, "those_edges_as_the_layer_of_defects_shifts_them_eV": {"valence": -4.56, "conduction": 2.91}, "peaks_that_it_adds_in_that_gap": [{"eV": -4.12, "state": "filled", "states_on_the_near_atoms": 1.0, "mostly_on": ["C211", "O189"]}], "bader_electrons_gained_by_the_electrode": -0.48, "bader_charges": {"C211": -1.89, "Si142": 3.22, "W74": 0.33, "W69": 0.38, "W73": 0.77}, "their_changes_from_the_clean_stack": {"Si142": -0.1, "W74": 0.04, "W69": 0.33, "W73": 0.06}, "spin_on_the_near_atoms_muB": 0.0, "shift_of_the_oxide's_bands_eV_by_distance_from_that_interface": {"4 Å": 0.09, "7 Å": 0.03, "10 Å": 0.04, "13 Å": 0.02, "16 Å": 0.01}}, "LAK": {"oxide_edges_nearest_the_defect_in_the_clean_stack_eV": {"valence": -3.95, "conduction": 2.27}, "those_edges_as_the_layer_of_defects_shifts_them_eV": {"valence": -3.87, "conduction": 2.35}, "peaks_that_it_adds_in_that_gap": "none found", "bader_electrons_gained_by_the_electrode": -0.55, "bader_charges": {"C211": -2.0, "Si142": 3.28, "W74": 0.36, "W69": 0.41, "W73": 0.79}, "their_changes_from_the_clean_stack": {"Si142": -0.09, "W74": 0.08, "W69": 0.36, "W73": 0.09}, "spin_on_the_near_atoms_muB": 0.0, "shift_of_the_oxide's_bands_eV_by_distance_from_that_interface": {"4 Å": 0.08, "7 Å": 0.02, "10 Å": 0.04, "13 Å": 0.02, "16 Å": 0.01}}, "r²SCAN": {"oxide_edges_nearest_the_defect_in_the_clean_stack_eV": {"valence": -3.85, "conduction": 2.51}, "those_edges_as_the_layer_of_defects_shifts_them_eV": {"valence": -3.77, "conduction": 2.59}, "peaks_that_it_adds_in_that_gap": "none found", "bader_electrons_gained_by_the_electrode": -0.48, "bader_charges": {"C211": -1.89, "Si142": 3.24, "W74": 0.33, "W69": 0.37, "W73": 0.76}, "their_changes_from_the_clean_stack": {"Si142": -0.1, "W74": 0.05, "W69": 0.34, "W73": 0.06}, "spin_on_the_near_atoms_muB": 0.0, "shift_of_the_oxide's_bands_eV_by_distance_from_that_interface": {"4 Å": 0.08, "7 Å": 0.02, "10 Å": 0.04, "13 Å": 0.02, "16 Å": 0.01}}, "PBEsol": {"oxide_edges_nearest_the_defect_in_the_clean_stack_eV": {"valence": -3.49, "conduction": 2.14}, "those_edges_as_the_layer_of_defects_shifts_them_eV": {"valence": -3.41, "conduction": 2.22}, "peaks_that_it_adds_in_that_gap": "none found", "bader_electrons_gained_by_the_electrode": -0.42, "bader_charges": {"C211": -1.76, "Si142": 3.13, "W74": 0.3, "W69": 0.34, "W73": 0.72}, "their_changes_from_the_clean_stack": {"Si142": -0.12, "W74": 0.03, "W69": 0.31, "W73": 0.03}, "spin_on_the_near_atoms_muB": 0.0, "shift_of_the_oxide's_bands_eV_by_distance_from_that_interface": {"4 Å": 0.08, "7 Å": 0.02, "10 Å": 0.03, "13 Å": 0.02, "16 Å": 0.01}}}, "run_times": ["search of the defect's forms with the learned potential PET-MAD (210 atoms): 230 s on 16 vCPUs (AMD EPYC).", "relaxation with r²SCAN, 6 runs (210 atoms): 64 to 661 s each on 16 vCPUs (AMD EPYC, AMD EPYC 9R45, Intel Xeon, Intel Xeon Platinum 8488C).", "single point with r²SCAN, 4 runs (210 atoms): 213 to 702 s each on 32 vCPUs (AMD EPYC, Intel Xeon).", "relaxations with a learned potential, and not DFT (210 atoms): 9 s on one shared H100.", "single point with HSE06 (210 atoms): 126 s on one H200.", "single point with HSE06 (210 atoms): 8,996 s on 60 vCPUs (AMD EPYC).", "single point with LAK, 2 runs (210 atoms): 445 to 1,132 s each on 32 vCPUs (AMD EPYC, Intel Xeon).", "single point with PBEsol, 2 runs (210 atoms): 182 to 382 s each on 32 vCPUs (AMD EPYC, Intel Xeon)."]}